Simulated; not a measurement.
{"property": "hyperfine couplings of a paramagnetic defect, as ESR and ENDOR would see them", "host": "zinc-blende InP", "formula": "InP", "defect": "N on a site of P next to a vacancy of P", "symbol": "N_P–v_P", "charge": 0, "spin_S": "1/2", "method": "Every coupling is calculated by DFT, and not measured, in the plane-wave PAW program VASP 6.6.1 (a patched build), with the tensors as in Szász, Hornos, Marsman and Gali (Phys. Rev. B 88, 075202). Each is under its method's name: the screened hybrid HSE06; DD-PBE0, an unscreened hybrid with a share of 1/ε∞ = 0.103 of exact exchange (with ε∞ from r²SCAN in our DFT code); the meta-GGA r²SCAN; or the GGA PBEsol. With less exact exchange a trapped carrier tends to spread further. The cell has 216 sites, on r²SCAN's lattice from our DFT code, with one mean-value k-point, a cutoff of 400 eV and the PAW files In, N and P_GW. The starting structure and the spin came from an earlier search over sites, shapes and spins, in r²SCAN and HSE06 in our DFT code. HSE06 relaxed it at that spin, aiming at forces under 0.05 eV/Å. Each method was then made self-consistent at that one structure and spin, from HSE06's orbitals. To show the one k-point's error, which is probably smaller in the hybrids, PBEsol was also run on a 2×2×2 Monkhorst–Pack mesh. The contact term includes VASP's perturbative term for the core's polarisation at N, which VASP finds with a GGA's potential in every method. It leaves out the frozen core's polarisation at In and P. No quadrupole coupling is given for In, as the field gradient there depends too much on the PAW file or on spin–orbit coupling. The calculation is scalar-relativistic, with no spin–orbit coupling, and so has no g shift and no orbital term. It has no vibrations either. Nuclear spins, moments and abundances are from EasySpin's table, after Stone (IAEA INDC(NDS)-0658 and 0650).", "lab_check": "For nuclei other than transition-metal guests' own, the method passed its check against 73 measured couplings of 45 centres: HSE06's median error in a coupling's size was 7%, with 65 within 30%. DD-PBE0's was 7%, r²SCAN's 10% and PBEsol's 19%. HSE06's median error in 16 measured quadrupole couplings' sizes was 8%, and 58 of 71 centres had the point group of their source's model. Signs weren't checked, and many of the measured values were read from abstracts or from others' tables. Another 8 measured centres have no finished calculation.", "known_error": "In tests in HSE06 on a few centres, the largest coupling of the atom with the most spin changed by up to 7% in a cell twice as large (5 centres, in SiC, AlN, Si₃N₄ and HfO₂), by up to 3% with a higher cutoff and finer grids (9 centres), and by under 1% when relaxed further (10). In the first two of those tests, weaker couplings changed by up to 11% and 6%. All of those were at the Γ point. For five more centres in smaller cells of InGaZnO₄, In₂O₃ and ZnO, three of them at a mean-value point, the higher cutoff and finer grids changed none by over 4%. In narrower gaps the spin reaches further, and the errors are larger: for Se⁺ in Si, in PBEsol, 512 sites on a mesh changed the nearest Si's coupling by about 20%, and a weaker one by over a factor of two. Each PAW file was tested on a few small radicals or free ions, against all-electron X2C in PySCF in the same functional, with the coupling's operator by our own code. Each isotope below has VASP's error in a for the worst test with s-like spin, and for the worst with pure p or d spin, whose a comes from polarisation alone, where there was such a test. Those errors are percentages of the all-electron HSE06 value, and a positive one lies on the side away from zero. With p or d spin, much of r²SCAN's and PBEsol's difference from HSE06 in a is this error in the core's treatment, so b and the atoms' spins compare the functionals more fairly. The field gradients weren't tested in that way. Quadrupole couplings of B, Zn, Ga, Ge and In may be somewhat off. Searching 61 defects again, with three times the random moves, found a lower state at 7 of their 183 stable charges (4%).", "definitions": "Couplings are for H = S·A·I, with the state's whole spin S, and include the sign of the isotope's magnetic moment. The isotropic part a is the contact term. The axial part b is half of the dipolar principal value of largest size, so an axial tensor has a + 2b along its axis and a − b across it. At g = 2, 28.0 MHz splits a line by 1 mT. Vzz is the electric field gradient's principal value of largest size, and η is |Vxx − Vyy|/|Vzz|. In the methods other than HSE06, b and Vzz are from the principal values whose axes lie nearest to HSE06's. An atom's spin is the net spin, in electrons, of all the space that is nearer to it than to any other atom, so a vacancy's is shared among its neighbours. The parts by angular momentum are those within its PAW sphere, which misses much of a diffuse orbital and can take in some of a neighbour's. Places are in Å from the defect's middle. They and the axes are in the Cartesian frame of the primitive cell below. A small v is a vacancy.", "notes": ["In the search this charge was never the lowest, at any Fermi level in the gap, so it would be seen only out of equilibrium, as after light or irradiation."], "structure_in_HSE06": {"in_words": "One N lies on a 4-fold site of P, with 4 In at 2.22 to 2.25 Å. A 4-fold site of P is empty, 4.29 Å from the N. Of the host's other atoms, these have drawn together: In–In from 4.18 to 3.24 Å.", "atoms_as_element_x_y_z_spin": ["N 1.52 0.01 1.51 0.09", "In -2.83 1.08 -0.39 0.03", "In -2.96 -1.16 -2.72 0.08", "In 2.78 1.26 0.18 0.01", "In 2.78 -1.31 2.79 0.02", "In 0.14 1.29 2.73 0.01", "In 0.14 -1.16 0.17 0.36", "In 0.11 1.60 -3.12 0.01"]}, "spin_on_all_atoms_by_element": {"HSE06": {"In": 0.59, "N": 0.09, "P": 0.31}, "DD-PBE0": {"In": 0.57, "N": 0.09, "P": 0.34}, "r²SCAN": {"In": 0.57, "N": 0.09, "P": 0.34}, "PBEsol": {"In": 0.55, "N": 0.09, "P": 0.36}, "PBEsol on the mesh": {"In": 0.54, "N": 0.09, "P": 0.37}}, "isotopes": {"¹⁴N": {"I": "1", "γ/2π_MHz/T": 3.078, "Q_barn": 0.02044, "natural_abundance_percent": 99.632, "tests_on_radicals": {"with s-like spin": {"all_electron_a_in_HSE06_MHz": 127, "VASP's_error_percent": {"HSE06": 2, "r²SCAN": 13, "PBEsol": 5}}, "with pure p spin": {"all_electron_a_in_HSE06_MHz": 26.2, "VASP's_error_percent": {"HSE06": 6, "r²SCAN": 67, "PBEsol": 22}}, "VASP's_error_in_b_in_HSE06_percent": 3}}, "¹¹⁵In": {"I": "9/2", "γ/2π_MHz/T": 9.386, "Q_barn": 0.77, "natural_abundance_percent": 95.71, "tests_on_radicals": {"with s-like spin": {"all_electron_a_in_HSE06_MHz": 3007, "VASP's_error_percent": {"HSE06": -1, "r²SCAN": 1, "PBEsol": 4}}, "with pure p spin": {"all_electron_a_in_HSE06_MHz": -489, "VASP's_error_percent": {"HSE06": 8, "r²SCAN": 53, "PBEsol": 2}}, "VASP's_error_in_b_in_HSE06_percent": 2}}, "³¹P": {"I": "1/2", "γ/2π_MHz/T": 17.251, "natural_abundance_percent": 100.0, "tests_on_radicals": {"with s-like spin": {"all_electron_a_in_HSE06_MHz": 1159, "VASP's_error_percent": {"HSE06": 2, "r²SCAN": -4, "PBEsol": 3}}, "with pure p spin": {"all_electron_a_in_HSE06_MHz": 131, "VASP's_error_percent": {"HSE06": 14, "r²SCAN": -21, "PBEsol": 31}}, "VASP's_error_in_b_in_HSE06_percent": -1}}}, "about_the_shells": "No symmetry was imposed on the runs. The approximate point group has those of the crystal's operations that keep the nearby atoms within 0.07 Å (0.2 Å in a flexible network, if its bonds match), and the main spins and their couplings within 15%, in HSE06 or on a mesh if one was run. Spins and tensors are averaged over it, since the supercell and its k-point often have less symmetry than the defect. Where they split like nuclei by more than that, the group found is too low. A shell is the nuclei of one element that lie about as far from the defect's middle and whose principal values match within about 5% of the largest, by symmetry or by chance. Its values are their mean, and its place, neighbours and axis are those of one of them. Only the defect's own atoms, those with the most spin and the most strongly coupled are given, and none that lies nearly as close to the defect's image in the next cell. The values are for one frozen structure, whose spin can be gathered on fewer atoms than ESR finds. A real centre that hops or tunnels between like distortions shows their average, and one on another of the host's sites may differ.", "approximate_point_group": "C1", "shells": [{"nucleus": "¹⁴N", "count": 1, "role": "the defect's own", "place_Å": "1.52 0.01 1.51", "from_the_nearest_atom_with_the_most_spin_Å": 2.25, "neighbours": "4 In at 2.22 to 2.25 Å", "spin_on_each_atom": {"HSE06": 0.094, "DD-PBE0": 0.091, "r²SCAN": 0.094, "PBEsol": 0.087, "PBEsol on the mesh": 0.089}, "spin_in_its_sphere_in_HSE06": {"s": 0.016, "p": 0.052}, "isotropic_a_MHz": {"HSE06": 47.8, "DD-PBE0": 47.8, "r²SCAN": 46.6, "PBEsol": 48.0, "PBEsol on the mesh": 47.1}, "core's_part_of_a_in_HSE06_MHz": -2.9, "axial_b_MHz": {"HSE06": 3.49, "DD-PBE0": 3.28, "r²SCAN": 3.47, "PBEsol": 2.84, "PBEsol on the mesh": 2.99}, "principal_values_in_HSE06_MHz": [54.8, 44.4, 44.2], "axis_of_b_in_HSE06": "0.68 0.20 0.70", "quadrupole_coupling_eQVzz/h_MHz": {"HSE06": -0.45, "DD-PBE0": -0.44, "r²SCAN": -0.43, "PBEsol": -0.41, "PBEsol on the mesh": -0.39}, "η_in_HSE06": 0.35}, {"nucleus": "¹¹⁵In", "count": 1, "role": "the one with the most spin in HSE06", "place_Å": "0.14 -1.16 0.17", "neighbours": "1 N at 2.25 Å and 2 P at 2.64 Å", "spin_on_each_atom": {"HSE06": 0.356, "DD-PBE0": 0.322, "r²SCAN": 0.345, "PBEsol": 0.284, "PBEsol on the mesh": 0.275}, "spin_in_its_sphere_in_HSE06": {"s": 0.135, "p": 0.13, "d": 0.006}, "isotropic_a_MHz": {"HSE06": 3503, "DD-PBE0": 3248, "r²SCAN": 3423, "PBEsol": 2932, "PBEsol on the mesh": 2778}, "axial_b_MHz": {"HSE06": 82.1, "DD-PBE0": 73.0, "r²SCAN": 84.1, "PBEsol": 61.8, "PBEsol on the mesh": 60.3}, "principal_values_in_HSE06_MHz": [3667, 3426, 3415], "axis_of_b_in_HSE06": "-0.49 0.73 -0.49"}, {"nucleus": "¹¹⁵In", "count": 1, "place_Å": "-2.96 -1.16 -2.72", "from_the_nearest_atom_with_the_most_spin_Å": 4.24, "neighbours": "3 P at 2.58 to 2.66 Å and 1 In at 3.24 Å", "spin_on_each_atom": {"HSE06": 0.078, "DD-PBE0": 0.07, "r²SCAN": 0.078, "PBEsol": 0.061, "PBEsol on the mesh": 0.073}, "spin_in_its_sphere_in_HSE06": {"s": 0.031, "p": 0.035, "d": 0.002}, "isotropic_a_MHz": {"HSE06": 807, "DD-PBE0": 746, "r²SCAN": 858, "PBEsol": 651, "PBEsol on the mesh": 814}, "axial_b_MHz": {"HSE06": 21.4, "DD-PBE0": 19.0, "r²SCAN": 22.9, "PBEsol": 15.8, "PBEsol on the mesh": 18.8}, "principal_values_in_HSE06_MHz": [850, 788, 784], "axis_of_b_in_HSE06": "0.35 0.74 0.57"}, {"nucleus": "³¹P", "count": 2, "place_Å": "1.40 -2.86 -1.42", "from_the_nearest_atom_with_the_most_spin_Å": 2.64, "neighbours": "4 In at 2.54 to 2.64 Å", "spin_on_each_atom": {"HSE06": 0.068, "DD-PBE0": 0.067, "r²SCAN": 0.069, "PBEsol": 0.064, "PBEsol on the mesh": 0.061}, "spin_in_its_sphere_in_HSE06": {"s": 0.009, "p": 0.031, "d": 0.001}, "isotropic_a_MHz": {"HSE06": 176, "DD-PBE0": 168, "r²SCAN": 174, "PBEsol": 162, "PBEsol on the mesh": 143}, "axial_b_MHz": {"HSE06": 20.1, "DD-PBE0": 19.9, "r²SCAN": 20.0, "PBEsol": 18.3, "PBEsol on the mesh": 18.0}, "principal_values_in_HSE06_MHz": [217, 157, 155], "axis_of_b_in_HSE06": "-0.55 0.70 0.46"}, {"nucleus": "¹¹⁵In", "count": 1, "place_Å": "2.78 -1.31 2.79", "from_the_nearest_atom_with_the_most_spin_Å": 3.72, "neighbours": "1 N at 2.23 Å and 3 P at 2.58 to 2.59 Å", "spin_on_each_atom": {"HSE06": 0.018, "DD-PBE0": 0.019, "r²SCAN": 0.017, "PBEsol": 0.021, "PBEsol on the mesh": 0.02}, "spin_in_its_sphere_in_HSE06": {"s": 0.007, "p": 0.013, "d": 0.002}, "isotropic_a_MHz": {"HSE06": 179, "DD-PBE0": 207, "r²SCAN": 193, "PBEsol": 228, "PBEsol on the mesh": 207}, "axial_b_MHz": {"HSE06": 8.49, "DD-PBE0": 8.51, "r²SCAN": 8.42, "PBEsol": 8.2, "PBEsol on the mesh": 8.32}, "principal_values_in_HSE06_MHz": [196, 171, 169], "axis_of_b_in_HSE06": "-0.42 0.80 -0.44"}, {"nucleus": "¹¹⁵In", "count": 1, "place_Å": "2.90 -4.41 -0.03", "from_the_nearest_atom_with_the_most_spin_Å": 4.27, "neighbours": "4 P at 2.56 to 2.57 Å", "spin_on_each_atom": {"HSE06": 0.014, "DD-PBE0": 0.014, "r²SCAN": 0.013, "PBEsol": 0.013, "PBEsol on the mesh": 0.012}, "spin_in_its_sphere_in_HSE06": {"s": 0.004, "p": 0.007, "d": 0.002}, "isotropic_a_MHz": {"HSE06": 102, "DD-PBE0": 105, "r²SCAN": 104, "PBEsol": 107, "PBEsol on the mesh": 82.5}, "axial_b_MHz": {"HSE06": 5.14, "DD-PBE0": 4.83, "r²SCAN": 5.17, "PBEsol": 4.35, "PBEsol on the mesh": 4.35}, "principal_values_in_HSE06_MHz": [112, 97.6, 95.7], "axis_of_b_in_HSE06": "0.44 -0.34 0.83"}, {"nucleus": "³¹P", "count": 1, "place_Å": "-4.48 0.00 -4.45", "from_the_nearest_atom_with_the_most_spin_Å": 6.64, "neighbours": "4 In at 2.54 to 2.58 Å", "spin_on_each_atom": {"HSE06": 0.025, "DD-PBE0": 0.024, "r²SCAN": 0.028, "PBEsol": 0.022, "PBEsol on the mesh": 0.029}, "spin_in_its_sphere_in_HSE06": {"s": 0.003, "p": 0.011}, "isotropic_a_MHz": {"HSE06": 69.7, "DD-PBE0": 66.6, "r²SCAN": 76.2, "PBEsol": 64.8, "PBEsol on the mesh": 59.2}, "axial_b_MHz": {"PBEsol": 5.62, "PBEsol on the mesh": 8.46}, "principal_values_in_HSE06_MHz": [84.1, 63.1, 62.0], "axis_of_b_in_HSE06": "0.63 -0.38 0.68"}, {"nucleus": "³¹P", "count": 1, "place_Å": "-4.42 2.86 -1.50", "from_the_nearest_atom_with_the_most_spin_Å": 6.3, "neighbours": "4 In at 2.54 to 2.63 Å", "spin_on_each_atom": {"HSE06": 0.011, "DD-PBE0": 0.011, "r²SCAN": 0.011, "PBEsol": 0.011, "PBEsol on the mesh": 0.012}, "spin_in_its_sphere_in_HSE06": {"s": 0.003, "p": 0.004}, "isotropic_a_MHz": {"HSE06": 59.9, "DD-PBE0": 58.0, "r²SCAN": 62.6, "PBEsol": 57.9, "PBEsol on the mesh": 45.6}, "axial_b_MHz": {"HSE06": 2.53, "DD-PBE0": 2.38, "r²SCAN": 2.51, "PBEsol": 2.19, "PBEsol on the mesh": 3.29}, "principal_values_in_HSE06_MHz": [65.0, 57.7, 57.0], "axis_of_b_in_HSE06": "-0.53 0.67 -0.51"}], "agreement_between_methods": {"about": "Each is against HSE06. The overlap is 1 − Σ|s − s′|/Σ(|s| + |s′|) over all atoms, and is 1 where their spins are the same. The counts and the mean are over the shells above that have a principal value of 5 MHz or more in HSE06, and the mean is of the changes' sizes, in the principal value whose axis lies nearest to that of HSE06's largest.", "DD-PBE0": {"overlap_of_the_atoms'_spins": 0.95, "shells_with_the_same_sign_of_a": "8 of 8", "same_strongest_shell": true, "mean_change_in_the_largest_principal_value_percent": 6}, "r²SCAN": {"overlap_of_the_atoms'_spins": 0.97, "shells_with_the_same_sign_of_a": "8 of 8", "same_strongest_shell": true, "mean_change_in_the_largest_principal_value_percent": 4}, "PBEsol": {"overlap_of_the_atoms'_spins": 0.89, "shells_with_the_same_sign_of_a": "8 of 8", "same_strongest_shell": true, "mean_change_in_the_largest_principal_value_percent": 11}}, "host_crystal": {"space_group": "F-43m", "primitive_cell_Å": ["2.9534 -2.9534 0.0000", "-2.9534 0.0000 -2.9533", "2.9534 2.9534 0.0000"], "supercell_matrix": [[-3, -6, -3], [-3, 0, 3], [-3, 0, -3]], "nearest_image_Å": 17.7}, "run_times": ["a rough start in PBEsol or PBEsol+U, an HSE06 relaxation, and the couplings in HSE06 and then in the three other methods, and in PBEsol on a mesh, in VASP (215 atoms): 18,939 s on 32 vCPUs (AMD EPYC)."]}